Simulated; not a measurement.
{"formula": "K4Zn2SnGe", "space_group": "Amm2", "property": "band gap under pressure", "method": {"name": "r²SCAN, from cells of slightly less and more volume with the shape and atoms relaxed, at 0 K", "program": "dft", "known_error": "In our tests of r²SCAN on nine mostly stiff crystals without moments, the gap's dE/d ln V was on average 1.0 eV from the measured one and its dE/dP 7 meV per GPa, though a soft crystal's error per GPa can be many times that."}, "notes": ["The slopes leave out spin–orbit coupling, which can change them."], "caution": "Some of these results are doubtful; see the notes after them.", "structure": {"cell": {"a": 6.26, "b": 10.671, "c": 7.973}, "sites": [["K", "4d", 0, 0.1641, 0], ["K", "4e", 0.5, 0.173, 0.2935], ["Zn", "4c", 0.2693, 0, 0.6645], ["Sn", "2a", 0, 0, 0.418], ["Ge", "2b", 0.5, 0, 0.9038]], "relaxed_in": "r²SCAN", "starting_structure": "a calculated one from the Open Quantum Materials Database"}, "values": {"gap_slope_with_pressure_meV_per_GPa": -33.0, "gap_slope_with_log_volume_eV": 0.56, "least_direct_gap_slope_with_log_volume_eV": 0.71, "hydrostatic_bulk_modulus_GPa": 17.0}, "ground_state": {"method": "r²SCAN", "program": "dft", "energy_above_hull_meV_per_atom": 0, "band_gap_eV": 0.48, "band_gap_with_spin_orbit_eV": 0.48, "magnetic_order": "none"}, "notes_on_the_results": {"notes": ["With 2% less and more volume (steps of 0.02 in ln V), and the shape and atoms relaxed, the pressure changes by +0.36 and −0.32 GPa, which is a bulk modulus of 17.0 GPa. Each 1% of volume changes a by 0.39%, b by 0.37% and c by 0.23%.", "The r²SCAN gap changes by −12 meV when squeezed and by +11 meV when stretched, so dE/d ln V is 0.56 eV and dE/dP is −33.0 meV per GPa.", "The least direct gap changes by −15 meV when squeezed and by +13 meV when stretched, so its dE/d ln V is 0.71 eV and its dE/dP is −41.8 meV per GPa.", "A slope of under 1 eV in the volume is within the method's error, so even its sign is unsure.", "The remaining notes are on the crystal's structure and ground state.", "In r²SCAN, a gap as narrow as this crystal's is often half the real one, or less."]}, "run_times": {"this_property": ["r²SCAN relaxation in a fixed cell, 6 runs (8 atoms, 144 k-points): from 8 s (1 step) to 16 s (4 steps) on 16 vCPUs (Intel Xeon), summing to 77 s.", "r²SCAN single point with band energies, 3 runs (8 atoms, 105 k-points, bands at 40 k-points): 23 s each on 4 vCPUs (Intel Xeon), summing to 69 s.", "Together these used 25 vCPU-minutes."]}}